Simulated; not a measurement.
{"formula": "Cs2LiScCl6", "space_group": "R-3m", "property": "point defect", "of": {"defect": "Li vacancy"}, "method": {"name": "DD-RSH-CAM supercell at one k-point, with the atoms held where r²SCAN+rVV10 left them after a search in PBEsol, and corrected for its size", "program": "VASP 6.6.1, with our DFT code for the band gap and the permittivities, and pydefect 0.10.1 for the correction"}, "notes": ["Charges from +1 to −1 were calculated, in a supercell of 60 atoms whose images lie 12.5 Å apart. There, at one mean-value k-point, away from Γ, VASP relaxed nine defect structures with PBEsol, and then, with r²SCAN+rVV10, the best at each charge that the defect held. A relaxation stops, often at its first step in the second functional, once it is predicted to gain under 4 meV more in the first or 8 meV in the second, and that gain is counted. One that runs out of steps may have up to 50 meV left. The size correction (after Kumagai and Oba) uses a static permittivity of 7.4 to 8.5 by axis.", "VASP then ran DD-RSH-CAM on four of the defect's structures and on the perfect cell, with the atoms held. Those are the states that were stable in r²SCAN or might become so, and the hybrid hasn't tested any other charge. The valence-band top is the perfect cell's highest level, moved by r²SCAN's step from its k-point to the true top, and the gap of 7.8 eV is DD-RSH-CAM's by our DFT code. DD-RSH-CAM's share of exact exchange falls from 100% at short range to 34% at long range, which is the inverse of the crystal's electronic permittivity, and is half way between at 0.4 Å.", "The remaining notes are on the crystal's structure and ground state.", "The gap of a halide in r²SCAN+rVV10 is typically 25 to 35% too narrow, by our tests."], "caution": "Some of these results are doubtful; see the notes after them.", "structure": {"cell": {"a": 7.224, "c": 35.647}, "sites": [["Cs", "6c", 0, 0, 0.1261], ["Cs", "6c", 0, 0, 0.2893], ["Li", "6c", 0, 0, 0.4109], ["Sc", "3a", 0, 0, 0], ["Sc", "3b", 0, 0, 0.5], ["Cl", "18h", 0.1588, 0.8412, 0.4583], ["Cl", "18h", 0.1627, 0.8373, 0.0401]], "relaxed_in": "r²SCAN+rVV10", "starting_structure": "a measured one from the Crystallography Open Database"}, "values": {"host_band_gap_eV": 7.77, "stable_charges": [1, -1], "further_charges_may_be_stable": true, "transition_levels": [{"charges": "+1/-1", "above_valence_band_eV": 1.72, "below_conduction_band_eV": 6.05}]}, "ground_state": {"method": "r²SCAN+rVV10", "program": "our DFT code", "energy_above_hull_meV_per_atom": 0, "magnetic_order": "none"}, "notes_on_the_results": {"notes": ["As the Fermi level rises through the gap, the defect's charge goes from +1 to −1. (+1/−1) lies 1.72 eV above the valence-band top and 6.05 eV below the conduction-band bottom. It takes more than one electron at once, but there the charge 0 lies 0.02 eV higher, so near that a negative U isn't shown.", "Counting from the valence-band top, the study from r²SCAN+rVV10's energies, in HSE06's gap of 5.4 eV, has (0/−1) at 1.43 eV. That puts (0/−1) 3.98 eV below HSE06's conduction-band bottom. That study's energy at a charge of 0 isn't plain r²SCAN's, whose self-interaction tends to spread a carrier. The trapped hole's energy is taken from its orbital, as calculated in the same structure without that carrier.", "At a charge of −1, its 6 nearest Cl (at first 2.52 to 2.61 Å away) move about 0.1 Å outwards. At a charge of +1, its 6 nearest Cl (at first 2.52 to 2.61 Å away) move by up to 0.2 Å outwards and 0.6 Å inwards, and two Cl have formed a bond of 1.99 Å.", "At a charge of +1, DD-RSH-CAM leaves a force of 0.9 eV/Å, net of any in the perfect cell, on an atom, so that state might gain up to some tenths of an eV by relaxing. With self-interaction taken out, the study in r²SCAN traps a hole 1.43 eV from the valence-band top, at a charge of 0. Methods can differ by half an eV or more on such a carrier, even on one structure.", "No starting structure put a second hole into the first one's distortion, so a state with two may lie lower than any here, which would deepen its level or add one."], "on_the_method": {"known_error": "This sort of defect wasn't checked systematically, but donors' levels deeper than 0.1 eV were 0.4 eV from measured ones on average, and anion vacancies' 0.2 eV."}}, "run_times": {"this_property": ["Our DFT code, r²SCAN DFPT permittivity and Born charges with their ground state (20 atoms, 25 k-points, further k-points of its own for the field's response): 18 s on 16 vCPUs (AMD EPYC).", "Our DFT code, RPA@r²SCAN dielectric matrix at one q-point with its ground state (20 atoms, 4 k-points, 2,240 empty bands, 100 eV screening cutoff): 3.0 min on 16 vCPUs (Intel Xeon).", "Our DFT code, DD-RSH-CAM single point (20 atoms, 16 k-points): 65 s on 16 vCPUs (Intel Xeon).", "Our DFT code, r²SCAN single point, 2 runs (20 atoms): 8 s (25 k-points) and 22 s (108 k-points) on 4 vCPUs (AMD EPYC).", "Our DFT code, r²SCAN single point with band energies (20 atoms, 25 k-points, bands at 26 k-points): 11 s on 16 vCPUs (AMD EPYC).", "Our DFT code, r²SCAN single point with band energies (20 atoms, 25 k-points, bands at 3 k-points): 10 s on 4 vCPUs (AMD EPYC).", "Our DFT code, HSE06 single point (20 atoms, 16 k-points): 31 s on 16 vCPUs (AMD EPYC).", "Our DFT code, r²SCAN single point with band energies (20 atoms, 32 k-points, bands at 4 k-points): 24 s on 4 vCPUs (Intel Xeon).", "Our DFT code, r²SCAN DFPT Γ-point phonons, permittivity and Born charges with their ground state (20 atoms, 25 k-points, further k-points of its own for the field's response): 31 s on 16 vCPUs (AMD EPYC).", "pydefect, finite-size charge corrections, 18 runs: 1 to 4 s each on 4 vCPUs (AMD EPYC), summing to 47 s.", "Its runs, timed or not, include those on the perfect crystal, and the semilocal search for the defect's structures."]}}